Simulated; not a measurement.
{"material": "Sb(0001) on ZnWO₄(010) (wolframite structure)", "family": "metal films on oxides and halides", "design": {"metal": "Sb(0001)", "substrate": "ZnWO4(010)"}, "interface": "Sb(0001) on ZnWO₄(010) (wolframite structure)", "metal_structure": "α-arsenic", "model": "A clean film on a clean face, at 0 K. It is strained to a common cell with at least six of its atoms to a layer, and never to a smaller one or a multiple of that, even where the two lattices match, so it usually meets the face at many different sites. The work of adhesion is the work to part them, or twice the metal's surface energy if that is less. The contact angle follows from it by the Young–Dupré equation.", "method": "r²SCAN+rVV10 with PAW at 450 eV, in the DFT code. The learned potential PET-MAD searched for the face's reconstruction and the film's placing, and DFT relaxed the lowest that it found, with the ceramic's lower half held and the film's outer layers rigid. There is no dipole correction. Each material's crystal and surface energy, and an insulator's band edges, were calculated once beforehand, and aren't among this design's timed runs.", "check_against_measurements": {"summary": "The work of adhesion was compared with published wetting, mostly read at second hand (Harding 1970, Ogino 1973, Li 1992, Gladkikh 2015, and others). Nearly all is of liquid drops, whose works were divided by 0.78, the median ratio of the liquids' measured tensions to the calculated surface energies. On 46 pairs, changes were 0.73 J/m² off, against 0.84 for predicting none, but changes of substrate alone were no better than predicting none, and Fe, Co and Ni on silica came out about 1 J/m² too low. So the least change is supported only for a change of metal. A single contact angle, fitted to all pairs, does better, at 0.60. Pairs that reacted in the laboratory were left out, though some are allowed here, such as Ti on MgO. The angle was not scored, and the height and the barrier are unchecked. Three pairs that were found later, on Y₂O₃ and BaTiO₃, were missed by 0.4 to 0.6 J/m², and leave those figures nearly as they are. Only 16 of the listed crystals were compared, so the rest are unchecked, as are films of Sb, Bi and compounds.", "properties": {"work of adhesion": {"bar": "missed, with an error in a change of 0.73 J/m² where at most 0.45 was allowed, and 73% of signs right where 80% were needed", "least_change_taken_as_resolved": "0.8 J/m²"}}, "failed": {"a work of adhesion's change between two substrates": "an error in a change of 0.68 J/m², against a bar of 0.45 and 0.60 for predicting no change"}}, "known_limit": "The work to part is the strained film's, while the metal's surface energy is the unstrained one. The contact angle, the cap on the work of adhesion and any interface energy therefore mix the two, and may be biased where the strain changes the film's area by over 5%, as it does in this cell. The size of that bias wasn't calculated.", "warnings": ["To fit the cell, the film is strained by over 7% in one direction, far more than a thick film would hold. The work to part is that strained film's, while the metal's surface energy, which sets the contact angle and caps the work of adhesion, is the unstrained one.", "A barrier below about 1 eV may be no barrier at all, since r²SCAN's Fermi level stops near its own conduction edge, which lies up to 0.8 eV below HSE06's.", "There is no Hubbard U, and no spin unless the metal is a magnet, so electrons that pass to the oxide's cations are poorly described."], "work_of_adhesion_J_per_m2": 0.36, "work_to_part_J_per_m2": 0.36, "work_to_part_before_sides_relax_J_per_m2": 0.38, "work_to_part_by_PET_MAD_J_per_m2": 0.16, "given_back_as_sides_relax_J_per_m2": {"film": 0.01, "ceramic": 0.02}, "contact_angle_degrees": 79, "metal_surface_energy_J_per_m2": 0.3, "ceramic_surface_energy_mean_of_both_faces_J_per_m2": 0.68, "first_layer_above_highest_ceramic_atom_angstrom": 2.66, "first_layer_to_nearest_ceramic_atom": {"Sb–O": {"least_angstrom": 3.16, "mean_angstrom": 3.29, "film_atoms": 6, "film_atoms_near_the_least": 6, "near_means_within_angstrom": 0.35}, "Sb–Zn": {"least_angstrom": 3.44, "mean_angstrom": 3.64, "film_atoms": 6, "film_atoms_near_the_least": 5, "near_means_within_angstrom": 0.35}, "Sb–W": {"least_angstrom": 4.1, "mean_angstrom": 4.22, "film_atoms": 6, "film_atoms_near_the_least": 6, "near_means_within_angstrom": 0.35}}, "in_the_top_angstrom_of_a_cell_of_the_bare_face": "2 O and 1 Zn", "area_angstrom2": 91.3, "film_principal_strains": [0.0414, -0.0992], "angle_as_laid_between_film_shortest_in_plane_bond_and_face_shortest_repeat_degrees": 11.9, "k_mesh": [4, 2, 1], "electron_barrier_with_HSE06_edges_eV": 0.71, "ceramic_HSE06_gap_on_its_mesh_eV": 4.42, "barrier_range_over_the_middle_atoms_eV": 0.05, "barrier_definition": "The bulk's HSE06 conduction edge, lined up on the electrostatic potential at the slab's middle atoms, less the slab's r²SCAN+rVV10 Fermi level. The range is the span of those atoms' line-ups. That span is between single sites of a thin, relaxed slab, and isn't the mean's error. In 173 test designs the innermost atoms alone moved the mean by at most about 0.25 eV.", "bulk_HSE06_and_r2SCAN_edges_seconds_on_16_CPUs": 89, "crystals": ["ZnWO₄ is indexed in P2/c, with a = 4.657 Å, b = 5.696 Å, c = 4.901 Å, β = 90.5°, as DFT relaxed it. It started from the Crystallography Open Database's entry 1520641, which PET-MAD relaxed first.", "Sb is indexed in R-3m, with a = 4.328 Å, c = 11.344 Å, as DFT relaxed it. It started from the Crystallography Open Database's entry 9009655, which PET-MAD relaxed first."], "structure_relaxed_by_PET_MAD": {"cell_angstrom": [[-4.939, 4.657, 0.0], [-9.726, -9.314, 0.0], [0.0, 0.0, 33.378]], "elements": ["O", "O", "O", "O", "O", "O", "O", "O", "Zn", "Zn", "Zn", "Zn", "W", "W", "W", "W", "O", "O", "O", "O", "O", "O", "O", "O", "O", "O", "O", "O", "O", "O", "O", "O", "W", "W", "W", "W", "Zn", "Zn", "Zn", "Zn", "O", "O", "O", "O", "O", "O", "O", "O", "O", "O", "O", "O", "O", "O", "O", "O", "Zn", "Zn", "Zn", "Zn", "W", "W", "W", "W", "O", "O", "O", "O", "O", "O", "O", "O", "O", "O", "O", "O", "O", "O", "O", "O", "W", "W", "W", "W", "Zn", "Zn", "Zn", "Zn", "O", "O", "O", "O", "O", "O", "O", "O", "Sb", "Sb", "Sb", "Sb", "Sb", "Sb", "Sb", "Sb", "Sb", "Sb", "Sb", "Sb", "Sb", "Sb", "Sb", "Sb", "Sb", "Sb", "Sb", "Sb", "Sb", "Sb", "Sb", "Sb", "Sb", "Sb", "Sb", "Sb", "Sb", "Sb", "Sb", "Sb", "Sb", "Sb", "Sb", "Sb"], "positions_angstrom": [[-6.979, -3.456, 5.503], [-11.881, -3.456, 5.503], [-2.116, 1.201, 5.503], [-7.018, 1.201, 5.503], [-5.219, -1.19, 5.5], [-10.12, -1.19, 5.5], [-10.082, -5.847, 5.5], [-5.257, 3.467, 5.5], [-8.53, -4.651, 6.032], [-13.431, -4.651, 6.032], [-3.667, 0.006, 6.032], [-8.568, 0.006, 6.032], [-6.1, -2.32, 6.558], [-11.001, -2.32, 6.558], [-10.963, -6.977, 6.558], [-6.138, 2.337, 6.558], [-9.493, -3.357, 7.081], [-9.455, -8.014, 7.081], [-4.63, 1.3, 7.081], [-4.592, -3.357, 7.081], [-7.611, -1.292, 7.081], [-7.573, -5.949, 7.081], [-12.474, -5.949, 7.081], [-2.709, -1.292, 7.081], [-5.187, -1.313, 8.253], [-10.088, -1.313, 8.253], [-10.05, -5.97, 8.253], [-5.225, 3.344, 8.253], [-7.023, -3.341, 8.256], [-11.924, -3.341, 8.256], [-2.159, 1.316, 8.256], [-7.061, 1.316, 8.256], [-8.555, -2.331, 8.725], [-8.517, -6.988, 8.725], [-3.692, 2.326, 8.725], [-3.654, -2.331, 8.725], [-6.126, -0.002, 9.477], [-6.088, -4.659, 9.477], [-10.989, -4.659, 9.477], [-1.225, -0.002, 9.477], [-7.817, -1.134, 9.826], [-7.779, -5.79, 9.826], [-12.68, -5.79, 9.826], [-2.916, -1.134, 9.826], [-9.299, -3.523, 9.826], [-9.261, -8.18, 9.826], [-4.436, 1.134, 9.826], [-4.398, -3.523, 9.826], [-6.846, -3.528, 11.227], [-11.75, -3.53, 11.227], [-1.986, 1.129, 11.235], [-6.885, 1.129, 11.235], [-5.365, -1.136, 11.23], [-10.269, -1.137, 11.229], [-10.232, -5.793, 11.235], [-5.404, 3.52, 11.238], [-8.536, -4.663, 11.537], [-13.438, -4.663, 11.54], [-3.673, -0.008, 11.542], [-8.575, -0.008, 11.537], [-6.104, -2.335, 12.322], [-11.009, -2.335, 12.321], [-10.972, -6.989, 12.328], [-6.142, 2.321, 12.33], [-9.476, -3.348, 12.801], [-9.438, -8.002, 12.805], [-4.61, 1.309, 12.81], [-4.572, -3.349, 12.801], [-7.638, -1.32, 12.801], [-7.604, -5.977, 12.801], [-12.506, -5.976, 12.81], [-2.738, -1.322, 12.81], [-5.16, -1.302, 13.985], [-10.062, -1.298, 13.984], [-10.031, -5.955, 13.999], [-5.203, 3.355, 14.002], [-7.051, -3.371, 13.982], [-11.951, -3.37, 13.98], [-2.182, 1.291, 13.996], [-7.082, 1.287, 14.0], [-8.555, -2.33, 14.484], [-8.52, -6.99, 14.486], [-3.69, 2.327, 14.497], [-3.652, -2.333, 14.49], [-6.109, -0.009, 15.036], [-6.088, -4.664, 15.019], [-10.994, -4.655, 15.036], [-1.223, -0.004, 15.042], [-7.664, -1.208, 15.558], [-7.626, -5.867, 15.558], [-12.54, -5.857, 15.578], [-2.781, -1.201, 15.572], [-9.442, -3.455, 15.563], [-9.388, -8.126, 15.564], [-4.56, 1.187, 15.571], [-4.542, -3.464, 15.559], [-12.263, -3.522, 18.407], [-13.071, 0.346, 18.432], [-15.528, -6.624, 18.385], [-16.377, -2.798, 18.377], [-18.797, -9.788, 18.425], [-19.672, -5.84, 18.376], [-15.474, -0.512, 19.932], [-11.386, -1.283, 20.029], [-18.739, -3.591, 19.939], [-14.632, -4.372, 19.963], [-21.964, -6.687, 20.006], [-17.908, -7.458, 19.906], [-13.506, -2.199, 22.586], [-9.415, -2.975, 22.586], [-16.748, -5.304, 22.586], [-12.657, -6.08, 22.586], [-19.99, -8.408, 22.586], [-15.899, -9.184, 22.586], [-11.86, -3.752, 24.097], [-12.708, 0.129, 24.097], [-15.102, -6.856, 24.097], [-15.95, -2.975, 24.097], [-18.344, -9.961, 24.097], [-19.192, -6.08, 24.097], [-15.152, -0.647, 26.368], [-11.062, -1.423, 26.368], [-18.394, -3.752, 26.368], [-14.304, -4.528, 26.368], [-21.637, -6.856, 26.368], [-17.546, -7.632, 26.368], [-13.506, -2.199, 27.878], [-9.415, -2.975, 27.878], [-16.748, -5.304, 27.878], [-12.657, -6.08, 27.878], [-19.99, -8.408, 27.878], [-15.899, -9.184, 27.878]]}, "structure_relaxed_by_DFT": {"cell_angstrom": [[-4.939, 4.657, 0.0], [-9.726, -9.314, 0.0], [0.0, 0.0, 33.378]], "elements": ["O", "O", "O", "O", "O", "O", "O", "O", "Zn", "Zn", "Zn", "Zn", "W", "W", "W", "W", "O", "O", "O", "O", "O", "O", "O", "O", "O", "O", "O", "O", "O", "O", "O", "O", "W", "W", "W", "W", "Zn", "Zn", "Zn", "Zn", "O", "O", "O", "O", "O", "O", "O", "O", "O", "O", "O", "O", "O", "O", "O", "O", "Zn", "Zn", "Zn", "Zn", "W", "W", "W", "W", "O", "O", "O", "O", "O", "O", "O", "O", "O", "O", "O", "O", "O", "O", "O", "O", "W", "W", "W", "W", "Zn", "Zn", "Zn", "Zn", "O", "O", "O", "O", "O", "O", "O", "O", "Sb", "Sb", "Sb", "Sb", "Sb", "Sb", "Sb", "Sb", "Sb", "Sb", "Sb", "Sb", "Sb", "Sb", "Sb", "Sb", "Sb", "Sb", "Sb", "Sb", "Sb", "Sb", "Sb", "Sb", "Sb", "Sb", "Sb", "Sb", "Sb", "Sb", "Sb", "Sb", "Sb", "Sb", "Sb", "Sb"], "positions_angstrom": [[-6.979, -3.456, 5.503], [-11.881, -3.456, 5.503], [-2.116, 1.201, 5.503], [-7.018, 1.201, 5.503], [-5.219, -1.19, 5.5], [-10.12, -1.19, 5.5], [-10.082, -5.847, 5.5], [-5.257, 3.467, 5.5], [-8.53, -4.651, 6.032], [-13.431, -4.651, 6.032], [-3.667, 0.006, 6.032], [-8.568, 0.006, 6.032], [-6.1, -2.32, 6.558], [-11.001, -2.32, 6.558], [-10.963, -6.977, 6.558], [-6.138, 2.337, 6.558], [-9.493, -3.357, 7.081], [-9.455, -8.014, 7.081], [-4.63, 1.3, 7.081], [-4.592, -3.357, 7.081], [-7.611, -1.292, 7.081], [-7.573, -5.949, 7.081], [-12.474, -5.949, 7.081], [-2.709, -1.292, 7.081], [-5.187, -1.313, 8.253], [-10.088, -1.313, 8.253], [-10.05, -5.97, 8.253], [-5.225, 3.344, 8.253], [-7.023, -3.341, 8.256], [-11.924, -3.341, 8.256], [-2.159, 1.316, 8.256], [-7.061, 1.316, 8.256], [-8.555, -2.331, 8.725], [-8.517, -6.988, 8.725], [-3.692, 2.326, 8.725], [-3.654, -2.331, 8.725], [-6.126, -0.002, 9.477], [-6.088, -4.659, 9.477], [-10.989, -4.659, 9.477], [-1.225, -0.002, 9.477], [-7.817, -1.134, 9.826], [-7.779, -5.79, 9.826], [-12.68, -5.79, 9.826], [-2.916, -1.134, 9.826], [-9.299, -3.523, 9.826], [-9.261, -8.18, 9.826], [-4.436, 1.134, 9.826], [-4.398, -3.523, 9.826], [-6.846, -3.524, 11.206], [-11.752, -3.524, 11.197], [-1.988, 1.133, 11.214], [-6.885, 1.133, 11.223], [-5.362, -1.138, 11.201], [-10.267, -1.139, 11.2], [-10.232, -5.795, 11.215], [-5.404, 3.518, 11.217], [-8.538, -4.657, 11.55], [-13.439, -4.657, 11.555], [-3.676, -0.004, 11.56], [-8.579, -0.004, 11.554], [-6.103, -2.329, 12.309], [-11.012, -2.331, 12.304], [-10.974, -6.988, 12.319], [-6.142, 2.327, 12.324], [-9.474, -3.343, 12.769], [-9.433, -7.995, 12.777], [-4.604, 1.316, 12.784], [-4.568, -3.346, 12.776], [-7.642, -1.322, 12.77], [-7.607, -5.973, 12.768], [-12.51, -5.974, 12.781], [-2.743, -1.324, 12.785], [-5.174, -1.301, 13.945], [-10.071, -1.293, 13.945], [-10.04, -5.949, 13.977], [-5.219, 3.359, 13.979], [-7.049, -3.373, 13.955], [-11.946, -3.366, 13.938], [-2.17, 1.296, 13.97], [-7.073, 1.287, 13.99], [-8.561, -2.335, 14.451], [-8.523, -6.987, 14.455], [-3.692, 2.33, 14.466], [-3.656, -2.338, 14.463], [-6.1, -0.026, 15.08], [-6.086, -4.664, 15.043], [-11.014, -4.641, 15.063], [-1.232, 0.001, 15.098], [-7.691, -1.202, 15.519], [-7.63, -5.868, 15.521], [-12.562, -5.844, 15.542], [-2.824, -1.184, 15.538], [-9.446, -3.453, 15.527], [-9.364, -8.132, 15.53], [-4.538, 1.183, 15.534], [-4.546, -3.456, 15.533], [-12.254, -3.555, 18.218], [-13.045, 0.304, 18.297], [-15.532, -6.644, 18.145], [-16.38, -2.875, 18.15], [-18.856, -9.868, 18.261], [-19.742, -5.872, 18.141], [-15.491, -0.586, 19.714], [-11.413, -1.356, 19.901], [-18.774, -3.645, 19.687], [-14.633, -4.421, 19.749], [-21.984, -6.712, 19.841], [-17.949, -7.489, 19.634], [-13.495, -2.173, 22.351], [-9.404, -2.949, 22.351], [-16.737, -5.277, 22.351], [-12.646, -6.053, 22.351], [-19.979, -8.382, 22.351], [-15.888, -9.158, 22.351], [-11.848, -3.725, 23.861], [-12.697, 0.156, 23.861], [-15.091, -6.83, 23.861], [-15.939, -2.949, 23.861], [-18.333, -9.934, 23.861], [-19.181, -6.053, 23.861], [-15.141, -0.62, 26.132], [-11.051, -1.396, 26.132], [-18.384, -3.725, 26.132], [-14.293, -4.501, 26.132], [-21.626, -6.83, 26.132], [-17.535, -7.606, 26.132], [-13.495, -2.173, 27.643], [-9.404, -2.949, 27.643], [-16.737, -5.277, 27.643], [-12.646, -6.053, 27.643], [-19.979, -8.382, 27.643], [-15.888, -9.158, 27.643]]}, "run_times": ["search of a film's placings with PET-MAD (132 atoms): 88 s on 16 vCPUs (AMD EPYC).", "r²SCAN+rVV10 relaxation of a slab, 5 runs (36 to 132 atoms): 28 to 836 s each on 16 vCPUs (AMD EPYC, Intel Xeon).", "r²SCAN+rVV10 levels of a slab (132 atoms): 185 s on 16 vCPUs (Intel Xeon)."]}